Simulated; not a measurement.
{"property": "how strain changes a point defect's energies", "host": "bcc Ta", "formula": "Ta", "defect": "Cr on a site of Ta", "symbol": "Cr_Ta", "method": "Plane-wave PAW DFT, in a supercell of 128 sites with 6×6×6 k-points, Methfessel–Paxton smearing of 0.2 eV and the defect's own symmetry, at 0 K and without vibrations, dispersion or spin–orbit coupling. It started on that site and was rattled and relaxed, and no other site was searched. PBEsol relaxed the atoms to 0.005 eV/Å without strain, and to 0.01 at each strain of the series. r²SCAN and RPBE each moved the atoms again, without strain. Each method has its own lattice and elastic constants, and its cutoff's middle is 390 eV in PBEsol, 570 eV in r²SCAN and 390 eV in RPBE. Each relaxed cell was searched for lower electronic states of that symmetry. A strained one starts from the unstrained structure and magnetic order, so another form may come lower under strain. Dipoles come from the stress less the perfect supercell's, averaged over the defect's own symmetry.", "known_error": "On about 4×4×4 k-points the main method (PBEsol, or RPBE in Fe, Co and Ni) missed 63 measured volumes of solutes and vacancies in elemental metals by just over 25% of their mean size on average, with every clear sign right, which narrowly fails a mark that was set beforehand. It was worst in iron and for both vacancies that were checked, whose contractions came out about twice the measured ones. No compound was checked. The series' departures from straight lines depend on the k-mesh, and are unsure.", "definitions": "Strain and stress are positive in tension. The conventional cell's a lies along x and its b in the plane of x and y, and tensors are listed as xx, yy, zz, yz, xz and xy. The elastic dipole is minus the formation energy's slope in the strain, with the atoms' chemical potentials fixed. The relaxation volume is that energy's slope in the pressure, where 1 Å³ is 6.24 meV/GPa. It's the crystal's change of volume at a fixed number of sites. An atom's listed neighbours are only its nearest, and may leave out bonds that are over about a tenth longer. Under biaxial strain the crystal is a film on the named plane with a free face, and under uniaxial stress a bar along the named direction with free sides, both by linear elasticity.", "notes": [], "host_crystal": {"space_group": "Im-3m", "a_b_c_Å": {"PBEsol": [3.281, 3.281, 3.281], "r²SCAN": [3.304, 3.304, 3.304], "RPBE": [3.339, 3.339, 3.339]}, "volume_per_atom_Å3": {"PBEsol": 17.65, "r²SCAN": 18.04, "RPBE": 18.61}, "bulk_modulus_GPa": {"PBEsol": 206, "r²SCAN": 201, "RPBE": 186}, "elastic_constants_in_PBEsol_GPa": {"C11": 286, "C12": 166, "C44": 77}}, "structure_in_PBEsol": {"point_group_within_0.04_Å": "m-3m", "in_words": "One Cr has 8 Ta at 2.75 Å, and lies on a site of Ta, which in the perfect crystal has 8 neighbours at a mean 2.84 Å.", "nearest_atoms_Å": ["Cr 0.00 0.00 0.00", "Ta 1.59 1.59 -1.59", "Ta -1.59 -1.59 1.59", "Ta -1.59 -1.59 -1.59", "Ta -1.59 1.59 -1.59", "Ta 1.59 1.59 1.59", "Ta 1.59 -1.59 -1.59", "Ta 1.59 -1.59 1.59", "Ta -1.59 1.59 1.59"]}, "change_in_the_cell's_moment_μB": {"PBEsol": 0.0, "r²SCAN": 1.5, "RPBE": 0.0}, "guest's_moment_μB": {"PBEsol": 0.0, "r²SCAN": 2.5, "RPBE": 0.0}, "Bader_charges_and_volumes_in_PBEsol": "Cr -0.19 e and 13.9 Å³", "elastic_dipole_eV": {"PBEsol": [-7.8, -7.8, -7.8, 0.0, 0.0, 0.0], "r²SCAN": [-5.2, -5.2, -5.2, 0.0, 0.0, 0.0], "RPBE": [-7.3, -7.3, -7.3, 0.0, 0.0, 0.0]}, "relaxation_volume_Å3": {"PBEsol": -6.1, "r²SCAN": -4.2, "RPBE": -6.3}, "slopes_of_the_formation_energy": {"meV_per_%_of_biaxial_strain": {"(1 1 0)": {"PBEsol": 75, "r²SCAN": 50, "RPBE": 73}}, "meV_per_%_of_strain_under_uniaxial_stress": {"[1 0 0]": {"PBEsol": 21, "r²SCAN": 13, "RPBE": 18}}}, "agreement_of_the_methods": "Each of the defect's volumes and slopes has 3 methods. Of the 3 that aren't close to zero, they agree on every sign, and their range is a median 34% of the largest size.", "series_in_PBEsol": {"hydrostatic_pressure": {"volume_change_%": [-1.5, 0.0, 1.5], "pressure_GPa": [3.18, 0.0, -3.0], "defect": {"change_in_formation_energy_meV": [-120, 0, 115], "mean_distance_from_Cr_to_its_8_nearest_Ta_Å": [2.736, 2.75, 2.764]}}, "biaxial_strain_on_(1 1 0)": {"strain_%": [-2.0, -1.0, 0.0, 1.0, 2.0], "stress_GPa": [-6.45, -3.11, 0.0, 2.81, 5.25], "volume_change_per_unit_strain": 0.96, "defect": {"change_in_formation_energy_meV": [-178, -82, 0, 69, 123], "mean_distance_from_Cr_to_its_8_nearest_Ta_Å": [2.733, 2.742, 2.75, 2.758, 2.766]}}, "uniaxial_stress_along_[1 0 0]": {"strain_%": [-1.0, 0.0, 1.0], "stress_GPa": [-1.66, 0.0, 1.61], "volume_change_per_unit_strain": 0.26, "defect": {"change_in_formation_energy_meV": [-21, 0, 20], "mean_distance_from_Cr_to_its_8_nearest_Ta_Å": [2.748, 2.75, 2.752]}}}, "run_times": ["PBEsol relaxation, in the DFT code (128 atoms): 563 s on 32 vCPUs (AMD EPYC 9755).", "PBEsol relaxation and search for lower states of the perfect supercell, in the DFT code (128 atoms): 123 s on 32 vCPUs (AMD EPYC).", "PBEsol relaxation and search for lower states, in the DFT code (128 atoms): 822 s on 32 vCPUs (AMD EPYC 9755).", "PBEsol relaxations and searches for lower states under strain of the perfect supercell, in the DFT code, 3 runs (128 atoms): 315 to 1,614 s each on 32 vCPUs (AMD EPYC).", "PBEsol relaxations and searches for lower states under strain, in the DFT code, 3 runs (128 atoms): 1,419 to 8,136 s each on 32 vCPUs (Intel Xeon).", "r²SCAN relaxation and search for lower states of the perfect supercell, in the DFT code (128 atoms): 367 s on 32 vCPUs (AMD EPYC).", "r²SCAN relaxation and search for lower states, in the DFT code (128 atoms): 1,886 s on 32 vCPUs (Intel Xeon).", "RPBE relaxation and search for lower states of the perfect supercell, in the DFT code (128 atoms): 116 s on 32 vCPUs (AMD EPYC).", "RPBE relaxation and search for lower states, in the DFT code (128 atoms): 500 s on 32 vCPUs (AMD EPYC)."]}